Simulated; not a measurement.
{"formula": "Ni2FeGa", "space_group": "Fm-3m", "property": "surface energy and work function", "of": {"face": "(1 1 1)", "terminations": ["Ni, with Ga at 0.82 Å beneath it as cut", "Fe, with Ni at 0.82 Å beneath it as cut"]}, "method": {"name": "r²SCAN on a slab", "program": "dft", "known_error": "In our r²SCAN tests on four faces of Fe and Ni, work functions were 0.25 to 1.0 eV too low, and Fe's mean surface energy matched measurement; other magnets' are untested."}, "notes": ["The slab was started in the crystal's magnetic order, and no other was tried at the face.", "The surface stress is rough: in our test on one face of a metal, it went from 0.8 to 1.9 N/m with the mesh and the thickness.", "The moments are sizes, for each element's outermost atoms, however deep those lie. Each is within a sphere whose radius is about 0.4 of its atom's shortest bond, so a change in that bond at the face changes the value by that alone.", "The cut breaks 28.4 Ni–Fe (2.47 Å), 21.3 Fe–Ga (2.85 Å), 21.3 Ni–Ni (2.85 Å) and 14.2 Ni–Ga (2.47 Å) bonds per nm², for the two new faces together.", "The slab's two sides differ, so its energy and stress are their means, and any pair of numbers is in the order of the terminations.", "The slab is bare and stoichiometric. A learned potential (PET-OMat) chose its cut and starting positions, from which r²SCAN relaxed it, with its middle held. A reconstruction may have been missed, and no other thickness was tried.", "The remaining notes are on the crystal's structure and ground state.", "r²SCAN puts the magnetic metals Cr, Fe and Co too low in energy beside many of their compounds, so one that has been made can seem unstable, most of all where that element is among its competing phases.", "r²SCAN can give a metal moments that are too large, or that the real one lacks, and can choose the wrong order."], "structure": {"cell": {"a": 5.708}, "sites": [["Ni", "8c", 0.25, 0.25, 0.25], ["Fe", "4a", 0, 0, 0], ["Ga", "4b", 0.5, 0.5, 0.5]], "relaxed_in": "r²SCAN", "starting_structure": "a calculated one from the Open Quantum Materials Database", "slab": {"atoms": 16, "thickness_A": 13.2, "surface_cell": {"a": 4.04, "b": 4.04, "gamma": 120.0}}}, "values": {"mean_surface_energy_J_per_m2": 2.1, "work_function_eV": [4.16, 3.7], "mean_tensile_surface_stress_averaged_over_directions_N_per_m": 1.4, "outer_atoms_move_out_from_slab_middle_A": [{"Ni": -0.27}, {"Fe": -0.14}], "moment_within_spheres_of_topmost_atoms_μB": [{"Ni": 0.41, "Fe": 3.06}, {"Ni": 0.6, "Fe": 3.22}], "their_moment_within_spheres_in_the_crystal_μB": [{"Ni": 0.39, "Fe": 3.09}, {"Ni": 0.39, "Fe": 3.09}]}, "ground_state": {"method": "r²SCAN", "program": "dft", "energy_above_hull_meV_per_atom": 29, "magnetic_order": "ferromagnetic"}, "notes_on_the_results": {"notes": ["Another cut of this face gives 2.03 J/m²."]}, "run_times": {"this_property": ["The learned potential PET-OMat, first guess at the structure, which DFT may not use (4 atoms): 9 s on 4 vCPUs (AMD EPYC).", "The learned potential PET-OMat, screening and relaxations of candidate slabs, 3 runs (at most 96 atoms): from 33 s (1 face) to 2.1 min (7 faces) on 16 vCPUs (AMD EPYC), summing to 3.2 min.", "r²SCAN relaxation in a fixed cell, 5 runs (spin-polarised, cell with vacuum): from 26 s (16 atoms, 81 k-points, 4 steps) to 1.7 min (32 atoms, 49 k-points, 5 steps) on 16 vCPUs (AMD EPYC), summing to 4.8 min.", "r²SCAN single point, 7 runs (spin-polarised): from 31 s (16 atoms, 196 k-points, cell with vacuum) to 2.3 min (32 atoms, 112 k-points, cell with vacuum) on 16 vCPUs (AMD EPYC), summing to 8.4 min.", "r²SCAN single point, 3 runs (4 atoms, spin-polarised): from 58 s (3,920 k-points) to 2.3 min (4,620 k-points) on 4 vCPUs (AMD EPYC), summing to 4.4 min.", "Together these used 4.7 vCPU-hours.", "These runs were for 5 cuts of its faces together."]}}